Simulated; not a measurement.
{"formula": "MgHgTe2", "space_group": "I-42d", "property": "point defect", "of": {"defect": "interstitial H"}, "method": {"name": "HSE06 supercell at one k-point, with the atoms held where r²SCAN+rVV10 left them after a search in PBEsol, and corrected for its size", "program": "VASP 6.6.1, with our DFT code for the band gap and the permittivities, and pydefect 0.10.1 for the correction", "known_error": "Hydrogen's levels were 0.09 eV from measured ones on average in eight semiconductors."}, "notes": ["Charges from +1 to −1 were calculated, in a supercell of 48 atoms whose images lie 12.1 Å apart. There, at one mean-value k-point, away from Γ, VASP relaxed ten defect structures with PBEsol, and then, with r²SCAN+rVV10, the best at each charge that the defect held. A relaxation stops, often at its first step in the second functional, once it is predicted to gain under 4 meV more in the first or 8 meV in the second, and that gain is counted. One that runs out of steps may have up to 50 meV left. The size correction (after Kumagai and Oba) uses a static permittivity of 12.3 to 13.8 by axis.", "Only its likeliest places were calculated, so a lower one may have been missed. Only the nearest neighbours are listed, so longer bonds may be left out.", "The remaining notes are on the crystal's structure and ground state.", "The gap in r²SCAN+rVV10 is typically 20 to 30% too narrow, by our tests.", "With spin–orbit coupling a gap in r²SCAN+rVV10 is usually too narrow, so it needn't be nearer the real one than the gap without."], "caution": "Some of these results are doubtful; see the notes after them.", "values": {"host_band_gap_eV": 1.63, "stable_charges": [1, -1], "transition_levels": [{"charges": "+1/-1", "above_valence_band_eV": 1.24, "below_conduction_band_eV": 0.4}]}, "structure": {"cell": {"a": 6.464, "c": 13.029}, "sites": [["Mg", "4a", 0, 0, 0], ["Hg", "4b", 0, 0, 0.5], ["Te", "8d", 0.2431, 0.25, 0.125]], "relaxed_in": "r²SCAN+rVV10", "starting_structure": "a calculated one from the Alexandria database"}, "ground_state": {"method": "r²SCAN+rVV10", "program": "our DFT code", "energy_above_hull_meV_per_atom": 15, "magnetic_order": "none"}, "notes_on_the_results": {"notes": ["VASP then ran HSE06 on four of the defect's structures and on the perfect cell, with the atoms held. Those are the states that were stable in r²SCAN or might become so, and the hybrid hasn't tested any other charge. The valence-band top is the perfect cell's highest level, moved by r²SCAN's step from its k-point to the true top, and the gap of 1.6 eV is HSE06's by our DFT code. These values leave out spin–orbit coupling, which narrows the ground state's gap by 0.24 eV.", "As the Fermi level rises through the gap, the defect's charge goes from +1 to −1. (+1/−1) lies 1.24 eV above the valence-band top and 0.40 eV below the conduction-band bottom. It takes more than one electron at once (negative U), and there the charge 0 lies 0.38 eV higher by a hydrogen-like estimate.", "Counting from the valence-band top, the study from r²SCAN+rVV10's energies, in the same gap, has (+1/−1) at 1.09 eV.", "At a charge of +1, it has 1 Te at 1.68 Å, and one Hg atom has moved 0.7 Å away from it. At a charge of −1, it has 2 Mg at 1.87 Å, and 2 Mg atoms have moved 0.7 Å towards it.", "Another form of this crystal is 3 meV per atom lower, so this one may be unstable to a distortion that this supercell can't hold."]}, "run_times": {"this_property": ["Our DFT code, r²SCAN single point, 2 runs (8 atoms): 9 s (32 k-points) and 13 s (147 k-points) on 4 vCPUs (AMD EPYC).", "Our DFT code, r²SCAN single point with band energies, 3 runs (8 atoms): from 9 s (32 k-points, bands at 3 k-points) to 14 s (75 k-points, bands at 4 k-points) on 4 vCPUs (AMD EPYC), summing to 36 s.", "Our DFT code, HSE06 single point (8 atoms, 75 k-points): 50 s on 16 vCPUs (AMD EPYC).", "Our DFT code, r²SCAN DFPT Γ-point phonons, permittivity and Born charges with their ground state (8 atoms, 75 k-points, further k-points of its own for the field's response): 32 s on 16 vCPUs (AMD EPYC).", "pydefect, finite-size charge corrections, 18 runs: 2 to 3 s each on 4 vCPUs (AMD EPYC), summing to 43 s.", "Its runs, timed or not, include those on the perfect crystal, and the semilocal search for the defect's structures."]}}